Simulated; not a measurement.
{"formula": "NiSeCl", "space_group": "Pmmn", "property": "orbital make-up of the electronic states", "method": {"name": "r²SCAN+rVV10, with Löwdin's projections of the states", "program": "our DFT code", "known_error": "In our tests on 61 crystals, our DFT code and VASP agreed within 0.05 eV on a centre and 1 point on a share nine times in ten, but another choice of orbitals often changes a share by 10 to 60% of itself, and typically moves a centre by 0.1 eV, or by 0.3 for an early metal's d and 0.7 for a metal's p."}, "notes": ["Our DFT code projects the states on free atoms' orbitals, made orthogonal by Löwdin's method, and our own script averages over energy, so counts and shares are approximate.", "A shell's centre is the mean energy of the middle 80% of its filled states, over all its element's atoms, and its marks are the means around their 10% and 90% points. Its count includes its share of the bonds, so a formally empty shell has one too.", "Energies are from the Fermi level, and states are counted down to −12 eV, or −17 for Se 4p and Cl 3p. A shell may have gaps between its marks, so its centre is a mean and needn't be a level. Weight in a distant band can pull a mark far out, and the centre too.", "Densities of states are of both spins, and are converged to about 5%, except beside narrow peaks and in dips. Those at the Fermi level are averaged over about 0.1 eV, so beside a steep edge they take in its tail.", "The rest of the states lies in shells that aren't named, such as most elements' outer s, or in no orbital, as between the atoms. Most metals' empty p shells aren't projected on, so their neighbours' counts and shares take in part of that weight.", "These states are calculated without spin–orbit coupling, which would split Se 4p.", "The remaining notes are on the crystal's structure and ground state.", "Without a U, r²SCAN+rVV10 can turn an insulating oxide or halide with moments into a metal.", "r²SCAN+rVV10 can give a metal moments that are too large, or that the real one lacks, and can choose the wrong order."], "structure": {"origin_choice": 2, "cell": {"a": 3.309, "b": 5.08, "c": 6.843}, "sites": [["Ni", "2a", 0.25, 0.25, 0.1359], ["Se", "2b", 0.25, 0.75, 0.104], ["Cl", "2b", 0.25, 0.75, 0.6385]], "relaxed_in": "r²SCAN+rVV10", "starting_structure": "a calculated one, made by putting other elements into a structure from the Materials Project or the Crystallography Open Database and relaxing it with the learned potential PET-OMat"}, "values": {"filled_shells": {"Ni 3d": {"electrons_per_atom": 8.5, "centre_eV": -2.64, "lower_mark_eV": -4.7, "upper_mark_eV": -1.4}, "Se 4p": {"electrons_per_atom": 4.3, "centre_eV": -3.83, "lower_mark_eV": -6.2, "upper_mark_eV": -1.2}, "Cl 3p": {"electrons_per_atom": 5.4, "centre_eV": -3.88, "lower_mark_eV": -5.8, "upper_mark_eV": -1.6}}, "states_at_the_fermi_level_per_eV_per_atom": 0.32, "mean_states_per_eV_per_atom_in_ranges_from_the_fermi_level": {"−1.5 to 0 eV": 0.4, "−0.3 to 0 eV": 0.26, "0 to 0.3 eV": 0.41, "0 to 1.5 eV": 0.63}, "shares_at_the_fermi_level_percent": {"Se 4p": 47, "Ni 3d": 37, "Cl 3p": 13, "the rest": 3}, "states_at_the_fermi_level_per_eV_per_atom_of_its_element": {"Ni 3d": 0.35, "Se 4p": 0.45, "Cl 3p": 0.13}}, "ground_state": {"method": "r²SCAN+rVV10", "program": "our DFT code", "energy_above_hull_meV_per_atom": 117, "magnetic_order": "antiferromagnetic"}, "notes_on_the_results": {"notes": ["Within 1.5 eV of the Fermi level the density of states, per eV and atom and averaged over about 0.1 eV, is highest (1.63) at the lower end of that range. Within 1.5 eV of the Fermi level it is lowest (0.20) at −0.35 eV."]}, "run_times": {"this_property": ["Our DFT code, r²SCAN+rVV10 single point with density of states (12 atoms, 245 k-points, 1,440-point k-mesh for the density of states, spin-polarised): 2.1 min on 16 vCPUs (Intel Xeon)."]}}